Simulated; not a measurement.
{"conductor": "Mo (bcc)", "boundary": "Σ21 (4-21)[11-2] symmetric tilt boundary", "disorientation_deg": 44.4, "series": ["The resistance of grain boundaries in Mo (bcc): symmetric tilt about [11-2]", "The resistance of the Σ21 (4-21)[11-2] symmetric tilt boundary in cubic conductors"], "method": "Landauer transmission at zero bias between two semi-infinite perfect crystals, from plane-wave PAW DFT in our DFT code, in r²SCAN, PBEsol and LAK (the meta-GGA of Lebeda, Aschebrock and Kümmel), all on one structure. The junction's potential comes from a slab of 141 atoms, with about 15 Å or more of each crystal, k-points that span 38 Å or more, a Gaussian smearing of 0.1 eV and no search for lower electronic states. The program then solved that slab again with Fermi–Dirac occupations at 300 K, on k-points that it chose for an error of 1% in the resistance (144 inequivalent ones in r²SCAN, where the table of runs counts the first run's). Each crystal's potential comes from a bulk run of its own. The plane waves fade out smoothly around 450 eV in r²SCAN, 300 eV in PBEsol and 570 eV in LAK. The conductance per area, G, is averaged over the electrons' energies at 300 K, with the atoms at rest, and is summed over 535 inequivalent k-points in r²SCAN, which the program refined. With G₁ and G₂ the perfect crystals' ballistic conductances, the specific resistance is 1/G − (1/G₁ + 1/G₂)/2, a formula that takes the arriving electrons' directions to be randomised. 1 fΩ m² is 10⁻¹⁵ Ω m².", "structure_found_by": "The clean boundary is flat, ordered and at 0 K. 836 trials on interatomic potentials, ranked by the learned potential PET-MAD, proposed its forms. r²SCAN relaxed the best in a periodic bicrystal, whose boundaries are about 12 Å apart, and this is the lowest that ended soundly, or the simplest that ties with it. It was then set between two perfect crystals at r²SCAN's lattice, which were held at the offset of that bicrystal's grains, and r²SCAN relaxed the 18 Å between them again, in a slab with about 7 Å or more of each.", "tests": "On 15 ordered grain boundaries in 11 conductors, 25 Å of each crystal in the slab changed the resistance by at most 0.5%. Relaxing a region about 10 Å thicker around each of those boundaries changed its resistance by at most 2%. As a second code, SIESTA with TBtrans repeated 200 of our smaller ordered boundaries in PBEsol, on the same structures and by the same formula. Of those, 95 had a guest, and 183 were drawn at random. It gave no result on 2 more. Our DFT code's whole resistance differed from SIESTA's by a median 1.3%, and by at most 20%.", "lab_check": "This method missed its lab check. As a share of what measured polycrystals show for each boundary crossed, which is itself uncertain by up to twofold, the median resistance of clean coincidence boundaries was about 90% in Al, 20% in Cu and 20% in Ni. Against less certain measurements it was about 50% in Au and 80% in Mo. Aluminium's coherent twin resisted 9 times as much as in its one measurement, in each of two programs. Earlier studies by this method missed too, as real boundaries in bulk metals resisted more than the calculated ones.", "doubts": ["Some of these results are doubtful; see the notes after them."], "results": {"r²SCAN": {"specific_resistance_fOhm_m2": 0.964, "conductance_per_fOhm_m2": 0.5581, "perfect_crystal's_ballistic_conductance_per_fOhm_m2": 1.21, "percent_of_channels_reflected": 53.8, "program's_estimate_of_the_k_sum's_error_in_the_conductance_percent": 0.8}, "PBEsol": {"specific_resistance_fOhm_m2": 0.93, "conductance_per_fOhm_m2": 0.5784, "perfect_crystal's_ballistic_conductance_per_fOhm_m2": 1.25, "percent_of_channels_reflected": 53.8, "program's_estimate_of_the_k_sum's_error_in_the_conductance_percent": 0.8}, "LAK": {"specific_resistance_fOhm_m2": 1.01, "conductance_per_fOhm_m2": 0.5343, "perfect_crystal's_ballistic_conductance_per_fOhm_m2": 1.16, "percent_of_channels_reflected": 54.1, "program's_estimate_of_the_k_sum's_error_in_the_conductance_percent": 0.8}}, "range_across_methods_as_percent_of_their_mean": 8.6, "resistivity_that_one_such_boundary_across_a_line_every_10_nm_would_add_uOhm_cm": {"r²SCAN": 9.64, "PBEsol": 9.3, "LAK": 10.1}, "copper_calculated_likewise": {"boundary": "Σ5 (210)[001] symmetric tilt boundary", "specific_resistance_fOhm_m2": {"r²SCAN": 0.142, "PBEsol": 0.14, "LAK": 0.146}, "this_boundary's_over_that": {"r²SCAN": 6.8, "PBEsol": 6.6, "LAK": 6.9}}, "the_boundary": {"about": "In r²SCAN, for the clean boundary in the periodic bicrystal. A bond joins atoms within 3.8 Å. An atom is disturbed if its neighbours lie, as a root mean square, over a tenth of the shortest bond from their places in either grain.", "lattice_constants_A": [3.151, 3.151, 3.151], "energy_J_m2": 2.183, "excess_volume_A3_per_A2": 0.27, "repeat's_area_A2": 45.5, "the_boundary's_plane_is": "no mirror or glide plane", "disturbed_atoms_per_nm2": 33.0, "net_bonds_missing_per_nm2": 11.0, "shortest_distances_A": {"bicrystal": {"Mo–Mo": 2.42}, "bulk": {"Mo–Mo": 2.73}}}, "its_electrons": {"method": "r²SCAN", "percent_reflected_at_0.15_eV_below_the_Fermi_level_at_it_and_0.15_eV_above": [51, 54, 55], "least_and_most_Bader_charge_e": {"between_the_crystals": {"Mo": [-0.16, 0.1]}, "in_the_lower_crystal": {"Mo": 0.01}}}, "structure": {"repeat_in_the_plane_A": [[3.8589, -5.8946, 0.0], [3.8589, 5.8946, 0.0]], "lower_crystal": {"fills_the_heights_below_A": 3.153, "vectors_A": [[-3.8589, 5.8946, 0.0], [-3.8589, -5.8946, 0.0], [2.5726, 0.8421, 0.3438]], "atoms_A": [["Mo", 4.654, 3.691, 6.075]]}, "atoms_between_A": [["Mo", 3.367, 2.849, 3.325], ["Mo", 2.083, -2.205, 3.666], ["Mo", 4.659, -1.36, 4.009], ["Mo", 7.233, -0.518, 4.353], ["Mo", 2.088, 0.32, 4.696], ["Mo", 4.659, 1.163, 5.041], ["Mo", 3.371, -3.893, 5.38], ["Mo", 2.09, 2.849, 5.728], ["Mo", 4.663, 3.694, 6.086], ["Mo", 3.368, -1.36, 6.422], ["Mo", 5.938, -0.523, 6.759], ["Mo", 0.792, 0.32, 7.103], ["Mo", 3.367, 1.161, 7.456], ["Mo", 5.934, 2.007, 7.791], ["Mo", 4.63, -3.044, 8.097], ["Mo", 3.39, 3.692, 8.476], ["Mo", 2.081, -1.361, 8.893], ["Mo", 4.658, -0.499, 9.17], ["Mo", 7.216, 0.306, 9.463], ["Mo", 2.111, 1.127, 9.787], ["Mo", 4.649, 2.022, 10.278], ["Mo", 3.358, -3.009, 10.48], ["Mo", 5.99, -2.233, 10.704], ["Mo", 4.603, 4.436, 11.447], ["Mo", 3.245, -0.47, 11.806], ["Mo", 5.847, 0.366, 11.901], ["Mo", 0.781, 1.19, 11.945], ["Mo", 5.614, -2.035, 13.117], ["Mo", 2.99, -2.844, 13.22], ["Mo", 4.356, 2.164, 13.376], ["Mo", 1.868, 1.339, 14.104], ["Mo", 6.937, 0.494, 14.317], ["Mo", 4.349, -0.318, 14.576], ["Mo", 1.772, -1.192, 14.847], ["Mo", 3.101, 3.893, 15.309], ["Mo", 4.315, -2.844, 15.695], ["Mo", 5.637, 2.202, 15.942], ["Mo", 3.087, 1.353, 16.328], ["Mo", 0.494, 0.517, 16.676], ["Mo", 5.634, -0.322, 17.018], ["Mo", 3.059, -1.169, 17.335], ["Mo", 4.363, 3.891, 17.684], ["Mo", 5.647, -2.843, 18.04], ["Mo", 3.067, -3.695, 18.393], ["Mo", 4.365, 1.362, 18.724], ["Mo", 1.788, 0.521, 19.07], ["Mo", 6.933, -0.324, 19.416], ["Mo", 4.356, -1.164, 19.765], ["Mo", 1.787, -2.007, 20.098], ["Mo", 3.073, 3.046, 20.448], ["Mo", 4.359, -3.692, 20.787], ["Mo", 5.639, 1.36, 21.138], ["Mo", 3.067, 0.518, 21.473]], "upper_crystal": {"fills_the_heights_above_A": 21.647, "vectors_A": [[3.8589, -5.8946, 0.0], [3.8589, 5.8946, 0.0], [-2.5726, -0.8421, 0.3438]], "atoms_A": [["Mo", 3.064, -3.691, 18.381]]}}, "notes_on_the_results": {"doubts": ["In r²SCAN: the program didn't reach its target for the k-points."]}, "run_times": ["r²SCAN relaxation between two leads, in our DFT code (93 atoms): 19 s on one H200.", "r²SCAN transmission in our DFT code (141 atoms): 313 s on one H200.", "PBEsol transmission in our DFT code (141 atoms): 457 s on one H200.", "LAK transmission in our DFT code (141 atoms): 2,520 s on one H200."]}